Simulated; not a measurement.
{"material": "amorphous Ga₀.₉Sn₀.₁O₁.₅₅ on GaN", "family": "amorphous insulators on GaN and silicon carbide", "design": {"channel": "GaN", "host": "Ga", "guest": "Sn", "share": 0.1, "nitrogen": 0}, "what": "one periodic stack of amorphous Ga₀.₉Sn₀.₁O₁.₅₅ and GaN(0001), with two interfaces", "formula": "Ga166Sn5H18N120O88", "method": "Quenched from the melt with the learned potential PET-MAD, and partly relaxed in r²SCAN with the channel's inner planes held. The barriers use this stack's line-up, HSE06 edges for the channel, and dielectric-dependent PBE0 edges for the vibrating glass. The channel is two mirrored halves, whose backs are capped with hydrogen and face each other across a gap.", "check_against_measurements": {"summary": "Barriers for holes were compared with 18 photoemission values from three groups, mostly of simple oxides on GaN. A change of insulator within one group's values was 0.63 eV off, against 1.03 eV for predicting no change, but among the metal oxides alone it was hardly better than predicting no change. Barriers for electrons failed the same check (1.6 eV off, no better than no change), and oxynitrides, the interface's own dipole and the other properties are unchecked.", "properties": {"barrier for holes": {"bar": "missed, with an error in a change of 0.63 eV, where 0.5 was allowed and predicting no change gives 1.03", "least_change_taken_as_resolved": "0.65 eV"}}, "failed": {"barrier for electrons": "an error in a change of 1.63 eV, against a bar of 0.50 and 1.60 for predicting no change"}}, "known_limit": "Against 12 measured cases on GaN and SiC, ten of this method's conduction edges were within about 0.8 eV, as often high as low. MgO's was about 3 eV too low, and that of an oxide of Al and Ti 1.5 eV too high. So a change in the barrier for electrons between insulators was no better than predicting none.", "caveats": ["By our own rule, a cell is partly crystallised if its cations' strongest Bragg peak is over half a perfect crystal's. Glassy ones have 0.15 to 0.4 of it, and some lie between.", "The hybrid's gaps of these glasses can miss those of real films by about 2 eV either way. Silica's is 9.9 eV against a measured 8.9 (Afanas'ev and Stesmans, 2000), and MgO's barriers on GaN are 2.3 eV for holes and 0.1 for electrons, against a measured 1.2 and 2.8 (Supardan and colleagues, 2019)."], "against_photoemission": "This very pair wasn't compared. In the check's Ga₂O₃ on GaN, the insulator's conduction edge over the channel's valence edge is 0.38 eV below one group's measured value, and the barrier for holes is within 0.1 eV of one group's measured value. This design may miss by another amount.", "quench_ps": 14.1, "partly_crystallised": false, "strongest_bragg_peak_of_the_cations": 0.373, "barriers_ev": {"electrons": 0.165, "holes": 1.019}, "r2scan_gap_at_one_k_point_ev": 2.117, "largest_force_left_ev_angstrom": 0.07, "structure_from_learned_potential": {"lattice_angstrom": [[9.567, 5.524, 0.0], [-9.567, 5.524, 0.0], [0.0, 0.0, 48.337]], "sites_fractional": [["Ga", 0.9947, 0.4981, 0.58], ["Ga", 0.1668, 0.8353, 0.5809], ["Ga", 0.9985, 0.0039, 0.5809], ["Ga", 0.1672, 0.3341, 0.5812], ["Ga", 0.3292, 0.6692, 0.5798], ["Ga", 0.3348, 0.1664, 0.5801], ["Ga", 0.5009, 0.498, 0.5806], ["Ga", 0.6633, 0.8307, 0.5787], ["Ga", 0.5039, 0.0047, 0.5807], ["Ga", 0.6668, 0.3339, 0.5809], ["Ga", 0.8347, 0.6702, 0.5799], ["Ga", 0.8335, 0.1702, 0.5793], ["N", 0.1619, 0.6662, 0.5671], ["N", 0.3341, 0.9973, 0.5673], ["N", 0.1667, 0.1669, 0.5674], ["N", 0.3345, 0.5027, 0.5685], ["N", 0.4975, 0.834, 0.5667], ["N", 0.5013, 0.3335, 0.5667], ["N", 0.6668, 0.6655, 0.5666], ["N", 0.8305, 0.0001, 0.5673], ["N", 0.6674, 0.1703, 0.5666], ["N", 0.83, 0.5015, 0.5672], ["N", 0.0008, 0.8376, 0.5676], ["N", 0.0025, 0.3363, 0.5667], ["Ga", 0.1659, 0.6667, 0.5268], ["Ga", 0.3335, 0.9993, 0.527], ["Ga", 0.1668, 0.1667, 0.5271], ["Ga", 0.3335, 0.5002, 0.5273], ["Ga", 0.4994, 0.8336, 0.5266], ["Ga", 0.5005, 0.3333, 0.5268], ["Ga", 0.6666, 0.666, 0.5265], ["Ga", 0.8333, 0.0001, 0.5268], ["Ga", 0.6665, 0.1672, 0.5266], ["Ga", 0.8325, 0.4998, 0.5268], ["Ga", 0.0004, 0.8341, 0.527], ["Ga", 0.0009, 0.3341, 0.5267], ["N", 0.0, 0.5, 0.5135], ["N", 0.1667, 0.8333, 0.5135], ["N", 0.0, 0.0, 0.5135], ["N", 0.1667, 0.3333, 0.5135], ["N", 0.3333, 0.6667, 0.5135], ["N", 0.3333, 0.1667, 0.5135], ["N", 0.5, 0.5, 0.5135], ["N", 0.6667, 0.8333, 0.5135], ["N", 0.5, 0.0, 0.5135], ["N", 0.6667, 0.3333, 0.5135], ["N", 0.8333, 0.6667, 0.5135], ["N", 0.8333, 0.1667, 0.5135], ["Ga", 0.0, 0.5, 0.473], ["Ga", 0.1667, 0.8333, 0.473], ["Ga", 0.0, 0.0, 0.473], ["Ga", 0.1667, 0.3333, 0.473], ["Ga", 0.3333, 0.6667, 0.473], ["Ga", 0.3333, 0.1667, 0.473], ["Ga", 0.5, 0.5, 0.473], ["Ga", 0.6667, 0.8333, 0.473], ["Ga", 0.5, 0.0, 0.473], ["Ga", 0.6667, 0.3333, 0.473], ["Ga", 0.8333, 0.6667, 0.473], ["Ga", 0.8333, 0.1667, 0.473], ["N", 0.1667, 0.6667, 0.4598], ["N", 0.3333, 1.0, 0.4598], ["N", 0.1667, 0.1667, 0.4598], ["N", 0.3333, 0.5, 0.4598], ["N", 0.5, 0.8333, 0.4598], ["N", 0.5, 0.3333, 0.4598], ["N", 0.6667, 0.6667, 0.4598], ["N", 0.8333, 1.0, 0.4598], ["N", 0.6667, 0.1667, 0.4598], ["N", 0.8333, 0.5, 0.4598], ["N", 0.0, 0.8333, 0.4598], ["N", 1.0, 0.3333, 0.4598], ["Ga", 0.1667, 0.6667, 0.4193], ["Ga", 0.3333, 1.0, 0.4193], ["Ga", 0.1667, 0.1667, 0.4193], ["Ga", 0.3333, 0.5, 0.4193], ["Ga", 0.5, 0.8333, 0.4193], ["Ga", 0.5, 0.3333, 0.4193], ["Ga", 0.6667, 0.6667, 0.4193], ["Ga", 0.8333, 1.0, 0.4193], ["Ga", 0.6667, 0.1667, 0.4193], ["Ga", 0.8333, 0.5, 0.4193], ["Ga", 0.0, 0.8333, 0.4193], ["Ga", 1.0, 0.3333, 0.4193], ["N", 0.0, 0.5, 0.406], ["N", 0.1667, 0.8333, 0.406], ["N", 0.0, 0.0, 0.406], ["N", 0.1667, 0.3333, 0.406], ["N", 0.3333, 0.6667, 0.406], ["N", 0.3333, 0.1667, 0.406], ["N", 0.5, 0.5, 0.406], ["N", 0.6667, 0.8333, 0.406], ["N", 0.5, 0.0, 0.406], ["N", 0.6667, 0.3333, 0.406], ["N", 0.8333, 0.6667, 0.406], ["N", 0.8333, 0.1667, 0.406], ["Ga", 0.0, 0.5, 0.3655], ["Ga", 0.1667, 0.8333, 0.3655], ["Ga", 0.0, 0.0, 0.3655], ["Ga", 0.1667, 0.3333, 0.3655], ["Ga", 0.3333, 0.6667, 0.3655], ["Ga", 0.3333, 0.1667, 0.3655], ["Ga", 0.5, 0.5, 0.3655], ["Ga", 0.6667, 0.8333, 0.3655], ["Ga", 0.5, 0.0, 0.3655], ["Ga", 0.6667, 0.3333, 0.3655], ["Ga", 0.8333, 0.6667, 0.3655], ["Ga", 0.8333, 0.1667, 0.3655], ["N", 0.1667, 0.6667, 0.3523], ["N", 0.3333, 1.0, 0.3523], ["N", 0.1667, 0.1667, 0.3523], ["N", 0.3333, 0.5, 0.3523], ["N", 0.5, 0.8333, 0.3523], ["N", 0.5, 0.3333, 0.3523], ["N", 0.6667, 0.6667, 0.3523], ["N", 0.8333, 1.0, 0.3523], ["N", 0.6667, 0.1667, 0.3523], ["N", 0.8333, 0.5, 0.3523], ["N", 0.0, 0.8333, 0.3523], ["N", 1.0, 0.3333, 0.3523], ["H", 0.3333, 1.0, 0.3312], ["H", 0.1667, 0.1667, 0.3312], ["H", 0.3333, 0.5, 0.3312], ["H", 0.5, 0.8333, 0.3312], ["H", 0.6667, 0.6667, 0.3312], ["H", 0.6667, 0.1667, 0.3312], ["H", 0.8333, 0.5, 0.3312], ["H", 0.0, 0.8333, 0.3312], ["H", 1.0, 0.3333, 0.3312], ["Ga", 0.9999, 0.5014, 0.0006], ["Ga", 0.1656, 0.8331, 0.9981], ["Ga", 0.9996, 0.0022, 0.9986], ["Ga", 0.1648, 0.332, 0.0008], ["Ga", 0.337, 0.6698, 0.0018], ["Ga", 0.3339, 0.163, 0.0019], ["Ga", 0.4997, 0.493, 0.0005], ["Ga", 0.6658, 0.8269, 0.9992], ["Ga", 0.4995, 0.9936, 0.0012], ["Ga", 0.663, 0.3268, 0.0017], ["Ga", 0.8357, 0.664, 0.9987], ["Ga", 0.8285, 0.1653, 0.0005], ["N", 0.1672, 0.6686, 0.0135], ["N", 0.3327, 0.995, 0.0135], ["N", 0.1656, 0.1657, 0.0134], ["N", 0.3338, 0.498, 0.013], ["N", 0.5042, 0.83, 0.0145], ["N", 0.4979, 0.3289, 0.0148], ["N", 0.6682, 0.6622, 0.0127], ["N", 0.8316, 0.9974, 0.0119], ["N", 0.6645, 0.1617, 0.0147], ["N", 0.8317, 0.4972, 0.0129], ["N", 0.9976, 0.8341, 0.0123], ["N", 0.9971, 0.3325, 0.0135], ["Ga", 0.1668, 0.6677, 0.0536], ["Ga", 0.333, 0.9986, 0.0537], ["Ga", 0.1662, 0.1663, 0.0537], ["Ga", 0.3337, 0.4997, 0.0536], ["Ga", 0.5011, 0.8331, 0.0542], ["Ga", 0.4998, 0.3329, 0.0544], ["Ga", 0.6674, 0.6664, 0.0532], ["Ga", 0.8332, 0.9993, 0.0531], ["Ga", 0.6665, 0.1659, 0.0543], ["Ga", 0.8333, 0.5001, 0.0536], ["Ga", 0.9998, 0.8336, 0.0529], ["Ga", 0.9994, 0.3334, 0.0538], ["N", 0.0, 0.5, 0.067], ["N", 0.1667, 0.8333, 0.067], ["N", 0.0, 0.0, 0.067], ["N", 0.1667, 0.3333, 0.067], ["N", 0.3333, 0.6667, 0.067], ["N", 0.3333, 0.1667, 0.067], ["N", 0.5, 0.5, 0.067], ["N", 0.6667, 0.8333, 0.067], ["N", 0.5, 0.0, 0.067], ["N", 0.6667, 0.3333, 0.067], ["N", 0.8333, 0.6667, 0.067], ["N", 0.8333, 0.1667, 0.067], ["Ga", 0.0, 0.5, 0.1075], ["Ga", 0.1667, 0.8333, 0.1075], ["Ga", 0.0, 0.0, 0.1075], ["Ga", 0.1667, 0.3333, 0.1075], ["Ga", 0.3333, 0.6667, 0.1075], ["Ga", 0.3333, 0.1667, 0.1075], ["Ga", 0.5, 0.5, 0.1075], ["Ga", 0.6667, 0.8333, 0.1075], ["Ga", 0.5, 0.0, 0.1075], ["Ga", 0.6667, 0.3333, 0.1075], ["Ga", 0.8333, 0.6667, 0.1075], ["Ga", 0.8333, 0.1667, 0.1075], ["N", 0.1667, 0.6667, 0.1207], ["N", 0.3333, 1.0, 0.1207], ["N", 0.1667, 0.1667, 0.1207], ["N", 0.3333, 0.5, 0.1207], ["N", 0.5, 0.8333, 0.1207], ["N", 0.5, 0.3333, 0.1207], ["N", 0.6667, 0.6667, 0.1207], ["N", 0.8333, 1.0, 0.1207], ["N", 0.6667, 0.1667, 0.1207], ["N", 0.8333, 0.5, 0.1207], ["N", 0.0, 0.8333, 0.1207], ["N", 1.0, 0.3333, 0.1207], ["Ga", 0.1667, 0.6667, 0.1612], ["Ga", 0.3333, 1.0, 0.1612], ["Ga", 0.1667, 0.1667, 0.1612], ["Ga", 0.3333, 0.5, 0.1612], ["Ga", 0.5, 0.8333, 0.1612], ["Ga", 0.5, 0.3333, 0.1612], ["Ga", 0.6667, 0.6667, 0.1612], ["Ga", 0.8333, 1.0, 0.1612], ["Ga", 0.6667, 0.1667, 0.1612], ["Ga", 0.8333, 0.5, 0.1612], ["Ga", 0.0, 0.8333, 0.1612], ["Ga", 1.0, 0.3333, 0.1612], ["N", 0.0, 0.5, 0.1744], ["N", 0.1667, 0.8333, 0.1744], ["N", 0.0, 0.0, 0.1744], ["N", 0.1667, 0.3333, 0.1744], ["N", 0.3333, 0.6667, 0.1744], ["N", 0.3333, 0.1667, 0.1744], ["N", 0.5, 0.5, 0.1744], ["N", 0.6667, 0.8333, 0.1744], ["N", 0.5, 0.0, 0.1744], ["N", 0.6667, 0.3333, 0.1744], ["N", 0.8333, 0.6667, 0.1744], ["N", 0.8333, 0.1667, 0.1744], ["Ga", 0.0, 0.5, 0.2149], ["Ga", 0.1667, 0.8333, 0.2149], ["Ga", 0.0, 0.0, 0.2149], ["Ga", 0.1667, 0.3333, 0.2149], ["Ga", 0.3333, 0.6667, 0.2149], ["Ga", 0.3333, 0.1667, 0.2149], ["Ga", 0.5, 0.5, 0.2149], ["Ga", 0.6667, 0.8333, 0.2149], ["Ga", 0.5, 0.0, 0.2149], ["Ga", 0.6667, 0.3333, 0.2149], ["Ga", 0.8333, 0.6667, 0.2149], ["Ga", 0.8333, 0.1667, 0.2149], ["N", 0.1667, 0.6667, 0.2282], ["N", 0.3333, 1.0, 0.2282], ["N", 0.1667, 0.1667, 0.2282], ["N", 0.3333, 0.5, 0.2282], ["N", 0.5, 0.8333, 0.2282], ["N", 0.5, 0.3333, 0.2282], ["N", 0.6667, 0.6667, 0.2282], ["N", 0.8333, 1.0, 0.2282], ["N", 0.6667, 0.1667, 0.2282], ["N", 0.8333, 0.5, 0.2282], ["N", 0.0, 0.8333, 0.2282], ["N", 1.0, 0.3333, 0.2282], ["H", 0.3333, 1.0, 0.2493], ["H", 0.1667, 0.1667, 0.2493], ["H", 0.3333, 0.5, 0.2493], ["H", 0.5, 0.8333, 0.2493], ["H", 0.6667, 0.6667, 0.2493], ["H", 0.6667, 0.1667, 0.2493], ["H", 0.8333, 0.5, 0.2493], ["H", 0.0, 0.8333, 0.2493], ["H", 1.0, 0.3333, 0.2493], ["O", 0.1377, 0.8055, 0.8558], ["Ga", 0.9306, 0.9019, 0.7011], ["O", 0.4962, 0.8648, 0.7612], ["Ga", 0.1921, 0.122, 0.6865], ["O", 0.2932, 0.2721, 0.7498], ["Ga", 0.6602, 0.6361, 0.9453], ["O", 0.6961, 0.7245, 0.671], ["Ga", 0.3324, 0.6539, 0.6832], ["O", 0.4734, 0.6731, 0.9166], ["O", 0.1652, 0.5171, 0.9139], ["O", 0.942, 0.4222, 0.7691], ["Ga", 0.3133, 0.3755, 0.8383], ["Ga", 0.1931, 0.8556, 0.893], ["O", 0.3623, 0.1552, 0.6162], ["Ga", 0.1394, 0.6585, 0.6358], ["Ga", 0.1702, 0.0131, 0.9468], ["Ga", 0.9937, 0.6205, 0.8579], ["O", 0.0317, 0.3263, 0.7195], ["O", 0.3422, 0.6775, 0.9636], ["Ga", 0.1796, 0.2888, 0.7819], ["O", 0.1605, 0.372, 0.8207], ["O", 0.9668, 0.2199, 0.9097], ["Ga", 0.7025, 0.1653, 0.6427], ["O", 0.9809, 0.9979, 0.6197], ["Ga", 0.3186, 0.1229, 0.7433], ["Ga", 0.2435, 0.3806, 0.6519], ["O", 0.2273, 0.4607, 0.7648], ["Ga", 0.4974, 0.8316, 0.6311], ["Ga", 0.6675, 0.9295, 0.6868], ["O", 0.7098, 0.807, 0.802], ["O", 0.8009, 0.5196, 0.8618], ["O", 0.8928, 0.6945, 0.772], ["Ga", 0.0754, 0.7087, 0.6936], ["O", 0.1598, 0.7091, 0.7589], ["O", 0.714, 0.2262, 0.8709], ["Sn", 0.3929, 0.4881, 0.7407], ["O", 0.6512, 0.7894, 0.9606], ["O", 0.982, 0.5201, 0.6175], ["O", 0.3834, 0.0238, 0.8772], ["O", 0.141, 0.3457, 0.9627], ["Ga", 0.9458, 0.6058, 0.9367], ["O", 0.3197, 0.7684, 0.8812], ["Ga", 0.8498, 0.2164, 0.7814], ["O", 0.0237, 0.0465, 0.9595], ["O", 0.3177, 0.2631, 0.6641], ["O", 0.7266, 0.5105, 0.8007], ["O", 0.1438, 0.824, 0.6196], ["Sn", 0.3505, 0.8675, 0.844], ["Ga", 0.9046, 0.5448, 0.7887], ["Ga", 0.8326, 0.4801, 0.6451], ["O", 0.9831, 0.6646, 0.6595], ["O", 0.8585, 0.4307, 0.916], ["Ga", 0.6728, 0.1533, 0.8319], ["O", 0.8418, 0.3401, 0.665], ["Ga", 0.988, 0.3857, 0.8997], ["O", 0.1536, 0.3128, 0.6186], ["Sn", 0.6298, 0.4344, 0.8365], ["O", 0.5723, 0.2132, 0.917], ["Ga", 0.7003, 0.6565, 0.7847], ["O", 0.4014, 0.5378, 0.6656], ["O", 0.6728, 0.061, 0.7983], ["O", 0.9939, 0.1749, 0.7713], ["Ga", 0.0057, 0.3891, 0.6852], ["O", 0.3133, 0.9739, 0.8135], ["O", 0.6323, 0.2824, 0.9651], ["O", 0.5252, 0.4853, 0.6184], ["O", 0.5443, 0.3586, 0.8752], ["Ga", 0.1032, 0.4994, 0.7429], ["O", 0.1925, 0.9622, 0.7631], ["O", 0.3147, 0.0761, 0.7053], ["O", 0.53, 0.1411, 0.662], ["O", 0.6827, 0.3264, 0.6203], ["Ga", 0.9598, 0.1441, 0.638], ["O", 0.6103, 0.9887, 0.9173], ["O", 0.0272, 0.5358, 0.9625], ["O", 0.6587, 0.5622, 0.912], ["Ga", 0.0312, 0.4206, 0.829], ["O", 0.7698, 0.0514, 0.6593], ["Ga", 0.3523, 0.1502, 0.8224], ["O", 0.4557, 0.0797, 0.7564], ["Sn", 0.3285, 0.8802, 0.7767], ["O", 0.5519, 0.6104, 0.7634], ["Ga", 0.3258, 0.615, 0.8927], ["O", 0.8511, 0.1939, 0.6167], ["Ga", 0.9472, 0.1444, 0.7321], ["Ga", 0.5649, 0.5463, 0.6835], ["Ga", 0.7072, 0.371, 0.8918], ["Ga", 0.4867, 0.4749, 0.8957], ["O", 0.0666, 0.0794, 0.7163], ["Ga", 0.0022, 0.8458, 0.6365], ["Ga", 0.5168, 0.8215, 0.9408], ["O", 0.5598, 0.9967, 0.7064], ["O", 0.3176, 0.7044, 0.618], ["Ga", 0.4141, 0.9991, 0.6873], ["O", 0.5201, 0.972, 0.9643], ["O", 0.0646, 0.2552, 0.6682], ["O", 0.7981, 0.9434, 0.7128], ["O", 0.0344, 0.702, 0.9055], ["O", 0.3913, 0.7904, 0.8093], ["O", 0.2888, 0.2003, 0.8548], ["O", 0.0188, 0.5803, 0.8194], ["Ga", 0.5855, 0.8621, 0.795], ["O", 0.1426, 0.8488, 0.9612], ["O", 0.3311, 0.1579, 0.9637], ["Ga", 0.5705, 0.0592, 0.8864], ["O", 0.7787, 0.144, 0.7459], ["O", 0.2017, 0.0146, 0.9097], ["O", 0.6205, 0.7823, 0.616], ["O", 0.9896, 0.7839, 0.7156], ["O", 0.5226, 0.4721, 0.9631], ["O", 0.4976, 0.497, 0.8291], ["O", 0.5619, 0.978, 0.851], ["Ga", 0.6475, 0.1363, 0.9445], ["Ga", 0.4912, 0.298, 0.9449], ["O", 0.8342, 0.694, 0.6192], ["O", 0.4948, 0.814, 0.6686], ["Ga", 0.3507, 0.1719, 0.8885], ["O", 0.3798, 0.3064, 0.9159], ["O", 0.8565, 0.2822, 0.8181], ["O", 0.8218, 0.166, 0.9618], ["O", 0.0452, 0.9501, 0.6695], ["O", 0.5511, 0.2317, 0.825], ["Sn", 0.4953, 0.2896, 0.6421], ["O", 0.2651, 0.8094, 0.6831], ["O", 0.6517, 0.463, 0.6614], ["O", 0.5555, 0.0066, 0.6175], ["O", 0.0321, 0.5456, 0.7105], ["Ga", 0.6615, 0.6575, 0.6343], ["Ga", 0.0488, 0.794, 0.7518], ["Ga", 0.9859, 0.186, 0.9448], ["O", 0.0356, 0.4741, 0.8658], ["Ga", 0.1848, 0.5247, 0.9506], ["O", 0.3499, 0.4818, 0.8742], ["O", 0.2923, 0.2532, 0.8044], ["O", 0.5059, 0.4504, 0.7141], ["Ga", 0.5911, 0.0376, 0.7435], ["O", 0.3123, 0.5916, 0.7187], ["O", 0.1631, 0.5409, 0.6627], ["O", 0.8304, 0.6495, 0.9594]]}, "structure_after_r2scan": {"lattice_angstrom": [[9.567, 5.524, 0.0], [-9.567, 5.524, 0.0], [0.0, 0.0, 48.337]], "sites_fractional": [["Ga", 0.9956, 0.4994, 0.5802], ["Ga", 0.1674, 0.8365, 0.5808], ["Ga", 0.9993, 0.0049, 0.581], ["Ga", 0.1682, 0.3352, 0.5812], ["Ga", 0.3301, 0.6707, 0.58], ["Ga", 0.3356, 0.1676, 0.5801], ["Ga", 0.502, 0.4989, 0.5806], ["Ga", 0.6639, 0.8319, 0.5787], ["Ga", 0.505, 0.0058, 0.5808], ["Ga", 0.6677, 0.3348, 0.5808], ["Ga", 0.8354, 0.6715, 0.5799], ["Ga", 0.8344, 0.1712, 0.5793], ["N", 0.1629, 0.6675, 0.5671], ["N", 0.335, 0.9986, 0.5674], ["N", 0.1675, 0.1679, 0.5674], ["N", 0.3356, 0.5041, 0.5685], ["N", 0.4984, 0.8351, 0.5668], ["N", 0.5024, 0.3346, 0.5667], ["N", 0.6675, 0.6668, 0.5666], ["N", 0.8313, 0.001, 0.5673], ["N", 0.6684, 0.1713, 0.5666], ["N", 0.8309, 0.5026, 0.5673], ["N", 0.0014, 0.8387, 0.5676], ["N", 0.0033, 0.3376, 0.5668], ["Ga", 0.166, 0.6669, 0.5269], ["Ga", 0.3337, 0.9996, 0.5271], ["Ga", 0.1668, 0.1668, 0.5271], ["Ga", 0.3336, 0.5004, 0.5274], ["Ga", 0.4995, 0.8338, 0.5266], ["Ga", 0.5007, 0.3335, 0.5268], ["Ga", 0.6667, 0.6662, 0.5266], ["Ga", 0.8334, 0.0002, 0.5268], ["Ga", 0.6666, 0.1673, 0.5266], ["Ga", 0.8326, 0.5, 0.5269], ["Ga", 0.0005, 0.8344, 0.527], ["Ga", 0.001, 0.3344, 0.5268], ["N", 0.0, 0.5, 0.5135], ["N", 0.1667, 0.8333, 0.5135], ["N", 0.0, 0.0, 0.5135], ["N", 0.1667, 0.3333, 0.5135], ["N", 0.3333, 0.6667, 0.5135], ["N", 0.3333, 0.1667, 0.5135], ["N", 0.5, 0.5, 0.5135], ["N", 0.6667, 0.8333, 0.5135], ["N", 0.5, 0.0, 0.5135], ["N", 0.6667, 0.3333, 0.5135], ["N", 0.8333, 0.6667, 0.5135], ["N", 0.8333, 0.1667, 0.5135], ["Ga", 0.0, 0.5, 0.473], ["Ga", 0.1667, 0.8333, 0.473], ["Ga", 0.0, 0.0, 0.473], ["Ga", 0.1667, 0.3333, 0.473], ["Ga", 0.3333, 0.6667, 0.473], ["Ga", 0.3333, 0.1667, 0.473], ["Ga", 0.5, 0.5, 0.473], ["Ga", 0.6667, 0.8333, 0.473], ["Ga", 0.5, 0.0, 0.473], ["Ga", 0.6667, 0.3333, 0.473], ["Ga", 0.8333, 0.6667, 0.473], ["Ga", 0.8333, 0.1667, 0.473], ["N", 0.1667, 0.6667, 0.4598], ["N", 0.3333, 1.0, 0.4598], ["N", 0.1667, 0.1667, 0.4598], ["N", 0.3333, 0.5, 0.4598], ["N", 0.5, 0.8333, 0.4598], ["N", 0.5, 0.3333, 0.4598], ["N", 0.6667, 0.6667, 0.4598], ["N", 0.8333, 1.0, 0.4598], ["N", 0.6667, 0.1667, 0.4598], ["N", 0.8333, 0.5, 0.4598], ["N", 0.0, 0.8333, 0.4598], ["N", 1.0, 0.3333, 0.4598], ["Ga", 0.1667, 0.6667, 0.4193], ["Ga", 0.3333, 1.0, 0.4193], ["Ga", 0.1667, 0.1667, 0.4193], ["Ga", 0.3333, 0.5, 0.4193], ["Ga", 0.5, 0.8333, 0.4193], ["Ga", 0.5, 0.3333, 0.4193], ["Ga", 0.6667, 0.6667, 0.4193], ["Ga", 0.8333, 1.0, 0.4193], ["Ga", 0.6667, 0.1667, 0.4193], ["Ga", 0.8333, 0.5, 0.4193], ["Ga", 0.0, 0.8333, 0.4193], ["Ga", 1.0, 0.3333, 0.4193], ["N", 0.0, 0.5, 0.406], ["N", 0.1667, 0.8333, 0.406], ["N", 0.0, 0.0, 0.406], ["N", 0.1667, 0.3333, 0.406], ["N", 0.3333, 0.6667, 0.406], ["N", 0.3333, 0.1667, 0.406], ["N", 0.5, 0.5, 0.406], ["N", 0.6667, 0.8333, 0.406], ["N", 0.5, 0.0, 0.406], ["N", 0.6667, 0.3333, 0.406], ["N", 0.8333, 0.6667, 0.406], ["N", 0.8333, 0.1667, 0.406], ["Ga", 0.0, 0.5, 0.3655], ["Ga", 0.1667, 0.8333, 0.3655], ["Ga", 0.0, 0.0, 0.3655], ["Ga", 0.1667, 0.3333, 0.3655], ["Ga", 0.3333, 0.6667, 0.3655], ["Ga", 0.3333, 0.1667, 0.3655], ["Ga", 0.5, 0.5, 0.3655], ["Ga", 0.6667, 0.8333, 0.3655], ["Ga", 0.5, 0.0, 0.3655], ["Ga", 0.6667, 0.3333, 0.3655], ["Ga", 0.8333, 0.6667, 0.3655], ["Ga", 0.8333, 0.1667, 0.3655], ["N", 0.1667, 0.6667, 0.3523], ["N", 0.3333, 1.0, 0.3523], ["N", 0.1667, 0.1667, 0.3523], ["N", 0.3333, 0.5, 0.3523], ["N", 0.5, 0.8333, 0.3523], ["N", 0.5, 0.3333, 0.3523], ["N", 0.6667, 0.6667, 0.3523], ["N", 0.8333, 1.0, 0.3523], ["N", 0.6667, 0.1667, 0.3523], ["N", 0.8333, 0.5, 0.3523], ["N", 0.0, 0.8333, 0.3523], ["N", 1.0, 0.3333, 0.3523], ["H", 0.3333, 1.0, 0.3312], ["H", 0.1667, 0.1667, 0.3312], ["H", 0.3333, 0.5, 0.3312], ["H", 0.5, 0.8333, 0.3312], ["H", 0.6667, 0.6667, 0.3312], ["H", 0.6667, 0.1667, 0.3312], ["H", 0.8333, 0.5, 0.3312], ["H", 0.0, 0.8333, 0.3312], ["H", 1.0, 0.3333, 0.3312], ["Ga", 0.0, 0.5018, 0.0005], ["Ga", 0.1654, 0.8334, 0.998], ["Ga", 0.9997, 0.0025, 0.9986], ["Ga", 0.1652, 0.3326, 0.0008], ["Ga", 0.3374, 0.6707, 0.0016], ["Ga", 0.3339, 0.1633, 0.0015], ["Ga", 0.4999, 0.4933, 0.0004], ["Ga", 0.6661, 0.8271, 0.9992], ["Ga", 0.5001, 0.9942, 0.0011], ["Ga", 0.6631, 0.3271, 0.0015], ["Ga", 0.8357, 0.6642, 0.9985], ["Ga", 0.829, 0.1659, 0.0003], ["N", 0.1675, 0.6691, 0.0134], ["N", 0.333, 0.9954, 0.0133], ["N", 0.1661, 0.1662, 0.0132], ["N", 0.3343, 0.4987, 0.0128], ["N", 0.5047, 0.8306, 0.0144], ["N", 0.4981, 0.329, 0.0146], ["N", 0.6685, 0.6624, 0.0126], ["N", 0.832, 0.9979, 0.0119], ["N", 0.665, 0.1622, 0.0145], ["N", 0.8319, 0.4977, 0.0128], ["N", 0.9976, 0.8343, 0.0122], ["N", 0.9975, 0.333, 0.0134], ["Ga", 0.1668, 0.6678, 0.0536], ["Ga", 0.333, 0.9987, 0.0536], ["Ga", 0.1663, 0.1664, 0.0537], ["Ga", 0.3337, 0.4998, 0.0536], ["Ga", 0.5011, 0.8332, 0.0542], ["Ga", 0.4997, 0.3328, 0.0543], ["Ga", 0.6674, 0.6663, 0.0532], ["Ga", 0.8332, 0.9995, 0.053], ["Ga", 0.6665, 0.1659, 0.0542], ["Ga", 0.8333, 0.5002, 0.0535], ["Ga", 0.9997, 0.8336, 0.0529], ["Ga", 0.9993, 0.3335, 0.0537], ["N", 0.0, 0.5, 0.067], ["N", 0.1667, 0.8333, 0.067], ["N", 0.0, 0.0, 0.067], ["N", 0.1667, 0.3333, 0.067], ["N", 0.3333, 0.6667, 0.067], ["N", 0.3333, 0.1667, 0.067], ["N", 0.5, 0.5, 0.067], ["N", 0.6667, 0.8333, 0.067], ["N", 0.5, 0.0, 0.067], ["N", 0.6667, 0.3333, 0.067], ["N", 0.8333, 0.6667, 0.067], ["N", 0.8333, 0.1667, 0.067], ["Ga", 0.0, 0.5, 0.1075], ["Ga", 0.1667, 0.8333, 0.1075], ["Ga", 0.0, 0.0, 0.1075], ["Ga", 0.1667, 0.3333, 0.1075], ["Ga", 0.3333, 0.6667, 0.1075], ["Ga", 0.3333, 0.1667, 0.1075], ["Ga", 0.5, 0.5, 0.1075], ["Ga", 0.6667, 0.8333, 0.1075], ["Ga", 0.5, 0.0, 0.1075], ["Ga", 0.6667, 0.3333, 0.1075], ["Ga", 0.8333, 0.6667, 0.1075], ["Ga", 0.8333, 0.1667, 0.1075], ["N", 0.1667, 0.6667, 0.1207], ["N", 0.3333, 1.0, 0.1207], ["N", 0.1667, 0.1667, 0.1207], ["N", 0.3333, 0.5, 0.1207], ["N", 0.5, 0.8333, 0.1207], ["N", 0.5, 0.3333, 0.1207], ["N", 0.6667, 0.6667, 0.1207], ["N", 0.8333, 1.0, 0.1207], ["N", 0.6667, 0.1667, 0.1207], ["N", 0.8333, 0.5, 0.1207], ["N", 0.0, 0.8333, 0.1207], ["N", 1.0, 0.3333, 0.1207], ["Ga", 0.1667, 0.6667, 0.1612], ["Ga", 0.3333, 1.0, 0.1612], ["Ga", 0.1667, 0.1667, 0.1612], ["Ga", 0.3333, 0.5, 0.1612], ["Ga", 0.5, 0.8333, 0.1612], ["Ga", 0.5, 0.3333, 0.1612], ["Ga", 0.6667, 0.6667, 0.1612], ["Ga", 0.8333, 1.0, 0.1612], ["Ga", 0.6667, 0.1667, 0.1612], ["Ga", 0.8333, 0.5, 0.1612], ["Ga", 0.0, 0.8333, 0.1612], ["Ga", 1.0, 0.3333, 0.1612], ["N", 0.0, 0.5, 0.1744], ["N", 0.1667, 0.8333, 0.1744], ["N", 0.0, 0.0, 0.1744], ["N", 0.1667, 0.3333, 0.1744], ["N", 0.3333, 0.6667, 0.1744], ["N", 0.3333, 0.1667, 0.1744], ["N", 0.5, 0.5, 0.1744], ["N", 0.6667, 0.8333, 0.1744], ["N", 0.5, 0.0, 0.1744], ["N", 0.6667, 0.3333, 0.1744], ["N", 0.8333, 0.6667, 0.1744], ["N", 0.8333, 0.1667, 0.1744], ["Ga", 0.0, 0.5, 0.2149], ["Ga", 0.1667, 0.8333, 0.2149], ["Ga", 0.0, 0.0, 0.2149], ["Ga", 0.1667, 0.3333, 0.2149], ["Ga", 0.3333, 0.6667, 0.2149], ["Ga", 0.3333, 0.1667, 0.2149], ["Ga", 0.5, 0.5, 0.2149], ["Ga", 0.6667, 0.8333, 0.2149], ["Ga", 0.5, 0.0, 0.2149], ["Ga", 0.6667, 0.3333, 0.2149], ["Ga", 0.8333, 0.6667, 0.2149], ["Ga", 0.8333, 0.1667, 0.2149], ["N", 0.1667, 0.6667, 0.2282], ["N", 0.3333, 1.0, 0.2282], ["N", 0.1667, 0.1667, 0.2282], ["N", 0.3333, 0.5, 0.2282], ["N", 0.5, 0.8333, 0.2282], ["N", 0.5, 0.3333, 0.2282], ["N", 0.6667, 0.6667, 0.2282], ["N", 0.8333, 1.0, 0.2282], ["N", 0.6667, 0.1667, 0.2282], ["N", 0.8333, 0.5, 0.2282], ["N", 0.0, 0.8333, 0.2282], ["N", 1.0, 0.3333, 0.2282], ["H", 0.3333, 1.0, 0.2493], ["H", 0.1667, 0.1667, 0.2493], ["H", 0.3333, 0.5, 0.2493], ["H", 0.5, 0.8333, 0.2493], ["H", 0.6667, 0.6667, 0.2493], ["H", 0.6667, 0.1667, 0.2493], ["H", 0.8333, 0.5, 0.2493], ["H", 0.0, 0.8333, 0.2493], ["H", 1.0, 0.3333, 0.2493], ["O", 0.1393, 0.8082, 0.8556], ["Ga", 0.9304, 0.9053, 0.701], ["O", 0.4974, 0.8711, 0.7611], ["Ga", 0.1913, 0.1255, 0.6864], ["O", 0.2939, 0.2774, 0.7493], ["Ga", 0.6595, 0.6361, 0.9451], ["O", 0.701, 0.726, 0.6707], ["Ga", 0.3357, 0.6567, 0.6831], ["O", 0.477, 0.6773, 0.9164], ["O", 0.168, 0.5198, 0.9139], ["O", 0.9437, 0.4269, 0.7692], ["Ga", 0.3182, 0.3816, 0.8381], ["Ga", 0.1932, 0.8562, 0.8929], ["O", 0.3635, 0.159, 0.6163], ["Ga", 0.1408, 0.6621, 0.6359], ["Ga", 0.1696, 0.0132, 0.9466], ["Ga", 0.9966, 0.6224, 0.8582], ["O", 0.0331, 0.3303, 0.7194], ["O", 0.3432, 0.6796, 0.9634], ["Ga", 0.1832, 0.2944, 0.7818], ["O", 0.1664, 0.3789, 0.8203], ["O", 0.9726, 0.2225, 0.9093], ["Ga", 0.705, 0.1694, 0.6426], ["O", 0.9812, 0.9998, 0.6198], ["Ga", 0.3213, 0.1295, 0.7433], ["Ga", 0.2457, 0.3832, 0.6518], ["O", 0.2281, 0.4656, 0.7646], ["Ga", 0.499, 0.8345, 0.6314], ["Ga", 0.6681, 0.9378, 0.6874], ["O", 0.7117, 0.8128, 0.8017], ["O", 0.8041, 0.5224, 0.8619], ["O", 0.8952, 0.7007, 0.7723], ["Ga", 0.0776, 0.7141, 0.6937], ["O", 0.1611, 0.7153, 0.7591], ["O", 0.7173, 0.2289, 0.8706], ["Sn", 0.3952, 0.4941, 0.7408], ["O", 0.6519, 0.7897, 0.9606], ["O", 0.9836, 0.5233, 0.6177], ["O", 0.3836, 0.0257, 0.8774], ["O", 0.1414, 0.3472, 0.9627], ["Ga", 0.9464, 0.6064, 0.9364], ["O", 0.32, 0.7684, 0.8808], ["Ga", 0.8521, 0.2192, 0.7816], ["O", 0.0243, 0.0476, 0.9594], ["O", 0.3194, 0.2657, 0.6641], ["O", 0.7307, 0.5159, 0.801], ["O", 0.1439, 0.8265, 0.6195], ["Sn", 0.3516, 0.8713, 0.8441], ["Ga", 0.9084, 0.5509, 0.7887], ["Ga", 0.8341, 0.4834, 0.6452], ["O", 0.9851, 0.668, 0.6596], ["O", 0.861, 0.4316, 0.9158], ["Ga", 0.6758, 0.1565, 0.8319], ["O", 0.845, 0.3442, 0.6649], ["Ga", 0.9916, 0.3878, 0.8996], ["O", 0.1559, 0.3152, 0.6186], ["Sn", 0.6339, 0.4376, 0.8365], ["O", 0.5759, 0.2134, 0.9165], ["Ga", 0.7044, 0.6621, 0.785], ["O", 0.404, 0.5405, 0.6654], ["O", 0.6739, 0.0647, 0.7982], ["O", 0.9971, 0.1798, 0.7714], ["Ga", 0.0084, 0.3939, 0.6853], ["O", 0.3153, 0.9786, 0.8135], ["O", 0.6324, 0.2829, 0.9649], ["O", 0.5281, 0.4874, 0.6183], ["O", 0.5469, 0.3591, 0.8749], ["Ga", 0.1026, 0.502, 0.743], ["O", 0.1947, 0.9685, 0.7629], ["O", 0.3152, 0.0811, 0.7054], ["O", 0.531, 0.1443, 0.662], ["O", 0.6841, 0.3281, 0.6203], ["Ga", 0.9613, 0.1465, 0.6381], ["O", 0.613, 0.9905, 0.9169], ["O", 0.0276, 0.5371, 0.9623], ["O", 0.6582, 0.5603, 0.912], ["Ga", 0.0346, 0.4238, 0.8288], ["O", 0.7713, 0.0561, 0.6596], ["Ga", 0.3559, 0.1559, 0.822], ["O", 0.4574, 0.086, 0.7564], ["Sn", 0.33, 0.8859, 0.7767], ["O", 0.5533, 0.613, 0.7641], ["Ga", 0.3288, 0.617, 0.8927], ["O", 0.8529, 0.1959, 0.6166], ["Ga", 0.9491, 0.149, 0.7323], ["Ga", 0.5683, 0.5495, 0.6834], ["Ga", 0.71, 0.3728, 0.8916], ["Ga", 0.488, 0.4735, 0.8951], ["O", 0.0656, 0.0829, 0.7161], ["Ga", 0.0023, 0.8473, 0.6366], ["Ga", 0.5205, 0.8249, 0.9406], ["O", 0.5609, 0.0044, 0.7066], ["O", 0.3193, 0.7084, 0.6181], ["Ga", 0.4143, 0.0047, 0.6874], ["O", 0.5225, 0.9738, 0.964], ["O", 0.067, 0.2579, 0.6681], ["O", 0.7969, 0.9453, 0.7128], ["O", 0.0351, 0.7011, 0.905], ["O", 0.392, 0.7943, 0.8092], ["O", 0.2901, 0.2037, 0.8542], ["O", 0.0207, 0.5831, 0.8196], ["Ga", 0.5859, 0.8655, 0.7949], ["O", 0.1423, 0.8491, 0.9609], ["O", 0.3316, 0.1575, 0.9632], ["Ga", 0.5722, 0.0637, 0.8865], ["O", 0.7812, 0.1488, 0.746], ["O", 0.1976, 0.0137, 0.9093], ["O", 0.6215, 0.7848, 0.6161], ["O", 0.9909, 0.7885, 0.7157], ["O", 0.5229, 0.4721, 0.9629], ["O", 0.5043, 0.5043, 0.8302], ["O", 0.5618, 0.9819, 0.8509], ["Ga", 0.65, 0.1383, 0.9443], ["Ga", 0.4921, 0.2984, 0.9446], ["O", 0.8353, 0.696, 0.6191], ["O", 0.498, 0.8172, 0.669], ["Ga", 0.3453, 0.1704, 0.8881], ["O", 0.381, 0.3056, 0.9156], ["O", 0.8605, 0.2842, 0.8182], ["O", 0.8238, 0.1677, 0.9616], ["O", 0.0454, 0.9527, 0.6695], ["O", 0.5547, 0.2357, 0.8245], ["Sn", 0.4969, 0.2923, 0.6422], ["O", 0.2668, 0.8155, 0.6831], ["O", 0.6542, 0.4643, 0.6617], ["O", 0.5574, 0.0091, 0.6176], ["O", 0.0356, 0.5509, 0.7104], ["Ga", 0.663, 0.6601, 0.6342], ["Ga", 0.0507, 0.8003, 0.752], ["Ga", 0.988, 0.1876, 0.9447], ["O", 0.0386, 0.4759, 0.8657], ["Ga", 0.1857, 0.5264, 0.9507], ["O", 0.3507, 0.4824, 0.8744], ["O", 0.3014, 0.263, 0.8037], ["O", 0.5086, 0.4573, 0.7143], ["Ga", 0.5934, 0.0449, 0.7438], ["O", 0.3166, 0.597, 0.7186], ["O", 0.1661, 0.5445, 0.6627], ["O", 0.8299, 0.649, 0.9591]]}, "definitions": "The barrier for holes is the channel's valence edge less the insulator's, and that for electrons is the insulator's conduction edge less the channel's. By our own rule, the glass's valence edge passes over one filled level for every 20 anions, which in oxides usually puts it 0.2 to 0.7 eV under the highest, and with nitrogen can put it further. Its conduction edge passes over up to as many empty levels that are spread over fewer than ten atoms.", "run_times": ["r²SCAN and HSE06 on the channel's crystal (4 atoms): 11 s on 16 vCPUs (Intel Xeon).", "melt, quench and vibrations of the glass with PET-MAD, 6 runs (125 atoms): 1,411 to 2,891 s each on 4 vCPUs (AMD EPYC, Intel Xeon).", "r²SCAN relaxation of the glass in the DFT code, 6 runs (125 atoms): 175 to 700 s each on 16 vCPUs (Intel Xeon).", "levels of the glass in the DFT code, once with HSE06 and twice with dielectric-dependent PBE0, 6 runs (125 atoms): 685 to 1,066 s each on 16 vCPUs (Intel Xeon).", "melt and quench of the insulator on the channel with PET-MAD, 10 runs (307 atoms): 1,466 to 2,590 s each on 16 vCPUs (AMD EPYC).", "r²SCAN relaxation of the stack in the DFT code, 10 runs (397 atoms): 302 to 937 s each on 16 vCPUs (AMD EPYC, Intel Xeon)."]}